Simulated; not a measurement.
{"formula": "La3Sc4Ga4", "space_group": "Immm", "property": "relaxed structure and formation energy", "method": {"name": "r²SCAN", "program": "dft", "known_error": "On alloys and other crystals with few anions or none in our tests, it missed measured formation enthalpies by 0.05 eV per atom and volumes by 1.5% on average. Its competing phases and elements may have used any of our builds. Put on one zero, their energies agreed within 0.13 meV per atom in nine of ten, but about one magnetic run in fifty ended in another state."}, "notes": ["A learned potential took the relaxation's first steps, and DFT finished it. No distortion of lower symmetry was looked for, except any that an order of spins or orbitals brings, so the crystal may be unstable against one.", "The hull is built from a list of measured and predicted phases of these elements, in the same method. Most of those were relaxed by a learned potential and then loosely by DFT, which in a few left the potential's cell as it was.", "In our tests the cohesive energies of 22 transition metals missed by 0.4 eV per atom on average, and a compound carries its elements' errors in proportion.", "The states at the Fermi level are averaged over about 0.1 eV.", "A label such as La1 counts that element's sites, in the structure's order.", "The formation energy is relative to double hcp La, hcp Sc (ferromagnetic in r²SCAN, unlike the real metal; the moments lower that metal by about 40 meV per Sc atom) and α-Ga.", "Our list of phases has no other structure of this formula, so none was compared.", "r²SCAN can give a metal moments that are too large, or that the real one lacks, and can choose the wrong order."], "caution": "Some of these results are doubtful; see the notes after them.", "structure": {"cell": {"a": 4.654, "b": 7.595, "c": 15.706}, "sites": [["La", "2a", 0, 0, 0], ["La", "4j", 0.5, 0, 0.387], ["Sc", "8l", 0, 0.2964, 0.3265], ["Ga", "4h", 0, 0.184, 0.5], ["Ga", "4i", 0, 0, 0.2129]], "relaxed_in": "r²SCAN", "before_relaxation": {"source": "a calculated one from the Alexandria database", "space_group": "Immm", "cell": {"a": 4.681, "b": 7.526, "c": 15.709}, "sites": [["La", "2a", 0, 0, 0], ["La", "4j", 0.5, 0, 0.3868], ["Sc", "8l", 0, 0.2961, 0.3266], ["Ga", "4h", 0, 0.1855, 0.5], ["Ga", "4i", 0, 0, 0.2108]]}}, "values": {"formation_energy_eV_per_atom": -0.532, "energy_above_hull_meV_per_atom": 48, "cohesive_energy_eV_per_atom": 4.1, "band_gap_eV": 0.0, "states_at_fermi_level_per_eV_per_atom": 0.64, "unenhanced_sommerfeld_coefficient_mJ_per_K2_per_mol_of_atoms": 1.51, "density_g_per_cm3": 5.24, "volume_Å3_per_atom": 25.23, "magnetic_order": "ferromagnetic", "kind_of_order_is_decided_in_this_method": false, "net_moment_μB_per_formula_unit": 2.23, "dimensions_of_bonding": 3, "is_polar": false, "nearest_neighbours_Å": {"Ga–Ga": 2.79, "Sc–Ga": 2.86, "La–Ga": 3.24}, "neighbours": {"La1": "6 Ga at 3.34 Å [octahedron]", "La2": "6 Ga (4 at 3.24 and 2 at 3.59 Å), 6 Sc (4 at 3.37 and 2 at 3.69 Å) and 1 La at 3.55 Å", "Sc": "4 Ga (3 at 2.86 and 1 at 2.87 Å), 3 Sc (1 at 3.09 and 2 at 3.42 Å) and 3 La (2 at 3.37 and 1 at 3.69 Å)", "Ga1": "1 Ga at 2.79 Å, 2 Sc at 2.86 Å and 6 La (4 at 3.24 and 2 at 3.34 Å)", "Ga2": "6 Sc (4 at 2.86 and 2 at 2.87 Å) and 3 La (1 at 3.34 and 2 at 3.59 Å)"}, "lowest_mixture_of_other_formulas": [{"formula": "LaScGa", "space_group": "P4/nmm", "share_of_atoms": 0.682, "formation_energy_eV_per_atom": -0.544, "structure_is_from": "Alexandria"}, {"formula": "La2Sc3Ga4", "space_group": "P2_1/c", "share_of_atoms": 0.204, "formation_energy_eV_per_atom": -0.666, "structure_is_from": "Alexandria"}, {"formula": "Sc3Ga2", "space_group": "I4/mcm", "share_of_atoms": 0.114, "formation_energy_eV_per_atom": -0.643, "structure_is_from": "the Materials Project"}], "energy_above_that_mixture_meV_per_atom": 48}, "notes_on_the_results": {"notes": ["The magnetic order is undecided, since the lowest states are too close to rank with confidence."]}, "run_times": {"relaxation_and_ground_state": ["The learned potential PET-MAD, first guess at the structure, which DFT may not use (11 atoms): 12 s on 4 vCPUs (AMD EPYC).", "r²SCAN single point, 5 runs (11 atoms): from 16 s (160 k-points, light settings) to 66 s (160 k-points, spin-polarised, light settings) on 4 vCPUs (AMD EPYC), summing to 3.2 min.", "r²SCAN single point, 21 runs (spin-polarised): from 13 s (11 atoms, 240 k-points, light settings) to 60 s (44 atoms, 72 k-points, light settings) on 16 vCPUs (AMD EPYC), summing to 11 min.", "r²SCAN relaxation (11 atoms, 135 k-points, spin-polarised, 6 steps): 24 s on 16 vCPUs (AMD EPYC).", "r²SCAN single point with band energies (11 atoms, 400 k-points, bands at 175 k-points, spin-polarised): 54 s on 16 vCPUs (AMD EPYC).", "Together these used 3.4 vCPU-hours."]}}